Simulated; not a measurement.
{"formula": "ZrW2O8", "space_group": "P2_13", "property": "relaxed structure and ground state", "method": {"name": "B3LYP", "program": "dft", "in_general": "The crystal is relaxed with density functional theory in a plane-wave PAW code, using B3LYP, a hybrid functional that was fitted to molecules, with a fifth of exact exchange, with spin. DFT starts from a learned potential's guess (PET-MAD or PET-OMat) where that lies near the starting structure, and from the starting structure too where the guess goes far. A few collinear magnetic orders are tried wherever a moment survives, and the relaxation keeps the starting symmetry unless such an order lowers it. All this is at 0 K, for perfectly ordered crystals, without zero-point energy, spin–orbit coupling, a Hubbard U or long-range dispersion forces. Here r²SCAN relaxes each crystal first and searches its magnetic orders. B3LYP then relaxes it again on a coarser k-mesh, and its energy is corrected to the usual mesh by the change that r²SCAN shows between the two. In HSE06, where we tested it, that leaves an error of about 2 meV per atom in an insulator, and up to 20 in a metal. Where both functionals give a crystal no moments and a gap of over 0.15 eV, and r²SCAN shows that the coarser mesh displaces its structure, that is corrected in the same way."}, "structure": {"cell": {"a": 9.267}, "sites": [["Zr", "4a", 0.2512, 0.2512, 0.2512], ["W", "4a", 0.5918, 0.5918, 0.5918], ["W", "4a", 0.8515, 0.8515, 0.8515], ["O", "4a", 0.4852, 0.4852, 0.4852], ["O", "4a", 0.7433, 0.7433, 0.7433], ["O", "12b", 0.0371, 0.8076, 0.8184], ["O", "12b", 0.0441, 0.3039, 0.1876]], "relaxed_in": "B3LYP", "starting_structure": "a measured one from the Crystallography Open Database", "before_relaxation": {"space_group": "P2_13", "cell": {"a": 9.155}, "sites": [["Zr", "4a", 0.2515, 0.2515, 0.2515], ["W", "4a", 0.5913, 0.5913, 0.5913], ["W", "4a", 0.8509, 0.8509, 0.8509], ["O", "4a", 0.4833, 0.4833, 0.4833], ["O", "4a", 0.7414, 0.7414, 0.7414], ["O", "12b", 0.0381, 0.8058, 0.82], ["O", "12b", 0.0427, 0.3026, 0.1883]]}}, "values": {"volume_Å3_per_atom": 18.09, "density_g_per_cm3": 4.9, "formation_energy_eV_per_atom": -2.757, "band_gap_eV": 5.49, "least_direct_gap_eV": 5.57, "magnetic_order": "none"}, "measured": ["Measured at an unlisted temperature: a = 9.155 Å (Acta Crystallographica C 51, 2210, 1995; COD 1000396). The relaxed volume is 3.7% larger. In the measured cell, the relaxed fractional coordinates put every atom within 0.03 Å of its measured place."], "notes_on_the_results": {"notes": ["Relaxed ZrW₂O₈: space group P2_13, 44 atoms in the primitive cell, 18.09 Å³ per atom, 4.90 g/cm³", "Neighbours: Zr has 6 O (3 at 2.07 and 3 at 2.13 Å) [ZrO₆ octahedron]. W1 has 5 O (1 at 1.71, 3 at 1.82 and 1 at 2.43 Å). W2 has 4 O (1 at 1.74 and 3 at 1.79 Å) [WO₄ tetrahedron]. O1 has 1 W at 1.71 Å. O2 has 2 W at 1.74 and 2.43 Å (180° apart). O3 and O4 have 1 W at 1.79 to 1.82 Å and 1 Zr at 2.07 to 2.13 Å (W–O–Zr 155 to 173°). The shortest Zr–W distance is 3.79 Å.", "Formation energy: −2.757 eV per atom, from hcp Zr (space group P6_3/mmc), bcc W (space group Im-3m) and O₂ molecules.", "Magnetism: no moments.", "r²SCAN had relaxed the crystal to 17.75 Å³ per atom.", "Band gap (B3LYP): 5.49 eV, indirect, from R to a point near k = (0.43, 0, 0). The least direct gap is 5.57 eV, at a point near k = (0.43, 0, 0). On this structure r²SCAN's gap is 4.14 eV, and its least direct gap is 4.21 eV. Here k is in the reciprocal axes of the conventional cell."]}, "run_times": {"this_calculation": ["The learned potential PET-MAD, first guess at the structure, which DFT may not use (44 atoms): 13 s on 4 vCPUs (Intel Xeon).", "r²SCAN single point, 3 runs (44 atoms): from 9 s (4 k-points) to 2.1 min (3×3×3 k-mesh, spin-polarised) on 4 vCPUs, summing to 3.2 min.", "r²SCAN single point (44 atoms, 54 k-points): 30 s on 16 vCPUs (Intel Xeon).", "r²SCAN relaxation (44 atoms, 3×3×3 k-mesh, 6 steps): 35 s on 4 vCPUs (AMD EPYC 9R45).", "B3LYP relaxation (44 atoms, 4 k-points, 8 steps): 42 s on 16 vCPUs (AMD EPYC).", "r²SCAN single point with band energies, 3 runs (44 atoms, 3×3×3 k-mesh): from 25 s (bands at 32 k-points) to 54 s (bands at 34 k-points) on 16 vCPUs, summing to 2.1 min.", "B3LYP single point with band energies (44 atoms, 2×2×2 k-mesh, bands at 1 k-point): 22 s on 32 vCPUs (AMD EPYC).", "Together these used 81 vCPU-minutes."]}}